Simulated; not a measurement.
{"formula": "HfPd2Ag", "space_group": "P4/mmm", "property": "relaxed structure and formation energy", "method": {"name": "r²SCAN", "program": "dft", "known_error": "On alloys and other crystals with few anions or none in our tests, it missed measured formation enthalpies by 0.05 eV per atom and volumes by 1.5% on average. Its competing phases and elements may have used any of our builds. Put on one zero, their energies agreed within 0.13 meV per atom in nine of ten, but about one magnetic run in fifty ended in another state."}, "notes": ["A learned potential took the relaxation's first steps, and DFT finished it. No distortion of lower symmetry was looked for, except any that an order of spins or orbitals brings, so the crystal may be unstable against one.", "The values with spin–orbit coupling rest on a further run, with no atom moved. All the others leave it out.", "The hull is built from a list of measured and predicted phases of these elements, in the same method. Most of those were relaxed by a learned potential and then loosely by DFT, which in a few left the potential's cell as it was.", "In our tests the cohesive energies of 22 transition metals missed by 0.4 eV per atom on average, and a compound carries its elements' errors in proportion.", "The states at the Fermi level are averaged over about 0.1 eV.", "The formation energy is relative to hcp Hf, fcc Pd (ferromagnetic in r²SCAN, unlike the real metal; the moments lower that metal by about 10 meV per Pd atom) and fcc Ag.", "Our list of phases has no other structure of this formula, so none was compared."], "structure": {"cell": {"a": 3.412, "c": 5.793}, "sites": [["Hf", "1a", 0, 0, 0], ["Pd", "2h", 0.5, 0.5, 0.2475], ["Ag", "1b", 0, 0, 0.5]], "relaxed_in": "r²SCAN", "before_relaxation": {"source": "a calculated one from the Alexandria database", "space_group": "P4/mmm", "cell": {"a": 3.447, "c": 5.818}, "sites": [["Hf", "1a", 0, 0, 0], ["Pd", "2h", 0.5, 0.5, 0.2458], ["Ag", "1b", 0, 0, 0.5]]}}, "values": {"formation_energy_eV_per_atom": -0.566, "energy_above_hull_meV_per_atom": 63, "cohesive_energy_eV_per_atom": 4.92, "band_gap_eV": 0.0, "states_at_fermi_level_per_eV_per_atom": 0.31, "unenhanced_sommerfeld_coefficient_mJ_per_K2_per_mol_of_atoms": 0.73, "density_g_per_cm3": 12.29, "volume_Å3_per_atom": 16.86, "magnetic_order": "none", "formation_energy_with_spin_orbit_eV_per_atom": -0.568, "band_gap_with_spin_orbit_eV": 0.0, "states_at_fermi_level_with_spin_orbit_per_eV_per_atom": 0.31, "dimensions_of_bonding": 3, "is_polar": false, "nearest_neighbours_Å": {"Hf–Pd": 2.81, "Pd–Ag": 2.82}, "neighbours": {"Hf": "8 Pd at 2.81 Å, 2 Ag at 2.90 Å and 4 Hf at 3.41 Å", "Pd": "4 Hf at 2.81 Å, 4 Ag at 2.82 Å and 2 Pd at 2.87 and 2.93 Å", "Ag": "8 Pd at 2.82 Å and 2 Hf at 2.90 Å"}, "shortest_distances_of_other_pairs_Å": {"Ag–Ag": 3.41}, "lowest_mixture_of_other_formulas": [{"formula": "Hf2Pd3Ag", "space_group": "P4mm", "share_of_atoms": 0.5, "formation_energy_eV_per_atom": -0.67, "structure_is_from": "OQMD"}, {"formula": "HfPd3", "space_group": "P6_3/mmc", "share_of_atoms": 0.333, "formation_energy_eV_per_atom": -0.881, "structure_is_from": "the Materials Project"}, {"formula": "Ag", "share_of_atoms": 0.167}], "energy_above_that_mixture_meV_per_atom": 63}, "notes_on_the_results": {"notes": ["No lower state came from starting with parallel spins."]}, "run_times": {"relaxation_and_ground_state": ["The learned potential PET-MAD, first guess at the structure, which DFT may not use (4 atoms): 14 s on 4 vCPUs (AMD EPYC).", "r²SCAN single point, 4 runs (4 atoms): from 10 s (486 k-points, light settings) to 15 s (486 k-points, spin-polarised, light settings) on 4 vCPUs (Intel Xeon), summing to 49 s.", "r²SCAN relaxation (4 atoms, 576 k-points, 5 steps): 19 s on 4 vCPUs (Intel Xeon).", "r²SCAN relaxation (4 atoms, 3,150 k-points, 5 steps): 15 s on 16 vCPUs (Intel Xeon).", "r²SCAN single point with band energies (4 atoms, 640 k-points, bands at 288 k-points): 18 s on 4 vCPUs (Intel Xeon).", "r²SCAN single point with density of states (4 atoms, 2,000 k-points): 26 s on 4 vCPUs (Intel Xeon).", "r²SCAN+SOC single point with density of states (4 atoms, 2,000 k-points): 33 s on 16 vCPUs (Intel Xeon).", "Together these used 21 vCPU-minutes."]}}